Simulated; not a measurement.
{"formula": "Pb0.733Y0.267Te", "space_group": "Fm-3m", "property": "random alloy", "of": {"alloy": "Pb1-xYxTe", "x": 0.267}, "method": {"name": "r²SCAN+rVV10 on a special quasirandom cell of 60 atoms, at 0 K and without the entropy of mixing; the gap is HSE06's without spin–orbit coupling, from that cell's highest filled level to its lowest empty one", "program": "The DFT code, and icet 4.0 for the arrangement"}, "notes": ["The gap is that of one small arrangement, whose outermost levels may lie on a few atoms, so it can differ in a larger cell.", "Pb and Y differ by an odd number of valence electrons. The cell has no spin and no defect to compensate that, where a real alloy may trap or compensate its carriers.", "Neither end member was found to have moments, and the cell was calculated without spin.", "Spin–orbit coupling is left out, which may narrow the gap.", "The distances are means over each shared site's 6 nearest atoms in the structure that is given, and leave out any bond that the cell has formed since.", "Our list of phases has no other structure of this formula, so none was compared."], "caution": "Some of these results are doubtful; see the notes after them.", "values": {"band_gap_eV": 0.73, "mixing_energy_meV_per_atom": -10.3, "interaction_parameter_eV_per_shared_site": -0.106, "formation_energy_eV_per_atom": -0.781, "density_g_per_cm3": 7.5, "volume_Å3_per_atom": 33.57, "volume_above_vegards_law_percent": 2.7, "mean_lengths_of_the_given_structures_bonds_Å": {"Pb–Te": 3.33, "Y–Te": 3.16}}, "structure": {"cell": {"a": 6.453}, "sites": [[{"Pb": 0.733, "Y": 0.267}, "4a", 0, 0, 0], ["Te", "4b", 0.5, 0.5, 0.5]], "relaxed_in": "r²SCAN+rVV10", "starting_structure": "one between the relaxed PbTe and YTe, both begun in the structure of PbTe, which is a measured one from the Crystallography Open Database"}, "ground_state": {"method": "r²SCAN+rVV10", "program": "dft", "energy_above_hull_meV_per_atom": 74}, "notes_on_the_results": {"notes": ["The cell didn't keep the structure that is given, since its atoms moved up to 1.7 Å from their sites, so its values are those of a distorted form.", "By a learned potential, YTe would distort in this structure and gain 7 meV per atom. Its energy and volume leave that out, while the alloy's cell was free to distort, so the mixing energy may be too low, and the departure from Vegard's law may be the distortion's.", "Among measured and predicted phases the hull is of PbTe (Fm-3m), Y2Te3 (Fddd) and Pb, and lies 84 meV per atom below the end members in this structure, from which the mixing energy is taken.", "The structure is the supercell's average, in PbTe's symmetry, and the atoms lie up to 1.66 Å from its sites. A learned potential took the relaxation's first steps, and DFT finished it.", "The formation energy is relative to fcc Pb, hcp Y (ferromagnetic in r²SCAN+rVV10, unlike the real metal; the moments lower it by about 40 meV per atom) and trigonal Te."], "on_the_method": {"known_error": "In our tests on 27 semiconductors to which it gave under 1 eV, HSE06 missed the measured gap by 0.2 eV on average."}}, "run_times": {"this_property": ["r²SCAN+rVV10 single point, 8 runs (2 atoms): from 5 s (5×5×5 k-mesh, spin-polarised) to 10 s (8×8×8 k-mesh) on 4 vCPUs, summing to 51 s.", "r²SCAN+rVV10 single point (60 atoms, 60 k-points): 4.6 min on 16 vCPUs (AMD EPYC).", "r²SCAN+rVV10 relaxation, 5 runs (2 atoms): from 6 s (9×9×9 k-mesh, 2 steps) to 11 s (5×5×5 k-mesh, 5 steps) on 4 vCPUs, summing to 41 s.", "r²SCAN+rVV10 relaxation (60 atoms, 3×3×3 k-mesh, 5 steps): 5.2 min on 16 vCPUs (AMD EPYC).", "r²SCAN+rVV10 single point with band energies, 3 runs (2 atoms): from 6 s (5×5×5 k-mesh, bands at 13 k-points) to 7 s (5×5×5 k-mesh, bands at 47 k-points) on 4 vCPUs, summing to 19 s.", "r²SCAN+rVV10 single point with band energies, 2 runs (60 atoms, 18 k-points): 4.3 min (bands at 37 k-points) and 5.1 min (bands at 38 k-points) on 16 vCPUs (AMD EPYC).", "r²SCAN+rVV10+SOC single point with band energies, 2 runs (2 atoms, 5×5×5 k-mesh): 5 s (with a search for the band edges over many further k-points) and 10 s (bands at 9 k-points) on 4 vCPUs (Intel Xeon).", "The learned potential PET-MAD, first guess at the structure, which DFT may not use (2 atoms): 14 s on 4 vCPUs (AMD EPYC).", "The learned potential PET-MAD, relaxations of the shaken end members, with the choice of their supercell (60 atoms): 93 s on 4 vCPUs (Intel Xeon).", "icet and the learned potential PET-MAD, search for a special quasirandom structure, and its relaxation to start DFT from (60 atoms): 70 s on 4 vCPUs (AMD EPYC).", "r²SCAN+rVV10 relaxation, unconverged, 4 runs (60 atoms, 3×3×3 k-mesh, 6 steps): 7.8 to 9.7 min each on 16 vCPUs (AMD EPYC), summing to 34 min.", "HSE06 single point with band energies (60 atoms, 4 k-points, bands at 3 k-points): 7.9 min on 32 vCPUs (AMD EPYC).", "Together these used 19 vCPU-hours.", "Of these, the runs added for a random alloy's supercell (methods run: r²SCAN+rVV10, a learned potential, HSE06) used 19 vCPU-hours.", "A calculation may also rest on runs that weren't added for it.", "Its runs, timed or not, include those on its pure end members."]}}